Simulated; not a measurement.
{"formula": "ZrRhAu", "space_group": "P6_3/mmc", "property": "plasma frequency and Fermi velocity", "method": {"name": "r²SCAN", "program": "The DFT code and BoltzTraP2 26.3.1", "known_error": "In our tests on 28 metals, its plasma frequencies missed the measured ones by 13% in the median and were mostly too high, most of all in the magnets Fe and FeSn, at 1.7 and 2.6 times the measured."}, "notes": ["BoltzTraP2 interpolated the bands from 2499 irreducible k-points. The sums over the Fermi surface are at 300 K, without spin–orbit coupling. The plasma frequency is Drude's, unscreened. All electrons are taken to have one mean free path λ, which isn't calculated. Correlations that make electrons heavier are left out."], "structure": {"cell": {"a": 4.698, "c": 5.455}, "sites": [["Zr", "2c", "1/3", "2/3", 0.25], ["Rh", "2d", "1/3", "2/3", 0.75], ["Au", "2a", 0, 0, 0]], "relaxed_in": "r²SCAN", "starting_structure": "a calculated one from the Alexandria database"}, "values": {"plasma_frequency_eV": 3.98, "rms_fermi_velocity_1e5_m_per_s": 4.01, "resistivity_times_mean_free_path_1e-16_ohm_m2": 14.0, "lowest_plasma_frequency_eV": 3.87, "highest_plasma_frequency_eV": 4.19, "resistivity_times_mean_free_path_along_best_axis_1e-16_ohm_m2": 11.5, "resistivity_times_mean_free_path_along_worst_axis_1e-16_ohm_m2": 15.8}, "ground_state": {"method": "r²SCAN", "program": "dft", "energy_above_hull_meV_per_atom": 88, "magnetic_order": "none"}, "notes_on_the_results": {"notes": ["The plasma frequency is 3.87 eV in the ab plane and 4.19 along c, with a root mean square of 3.98. On their own k-mesh, these sums have 0.66 states per eV and atom at the Fermi level.", "The resistivity times λ is 15.8 × 10⁻¹⁶ Ω m² in the ab plane and 11.5 along c, with a harmonic mean of 14.0."]}, "run_times": {"this_property": ["r²SCAN single point with band energies, 6 runs (6 atoms, 567 k-points): from 10 s (bands at 70 k-points) to 35 s (bands at 320 k-points) on 4 vCPUs (Intel Xeon), summing to 2.5 min.", "r²SCAN single point with band energies, 4 runs (6 atoms, 567 k-points): from 5 s (bands at 396 k-points) to 18 s (bands at 1,249 k-points) on 16 vCPUs, summing to 44 s.", "BoltzTraP2, band interpolation and Boltzmann transport, 5 runs (6 atoms, 5 bands): from 6 s (70 irreducible k-points) to 58 s (2,499 irreducible k-points) on 4 vCPUs (AMD EPYC), summing to 1.7 min.", "Together these used 28 vCPU-minutes."]}}